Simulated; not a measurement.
{"formula": "Bi2ZnB2O7", "space_group": "Pba2", "property": "the elastic constants, and the bulk, shear and Young's moduli", "method": {"name": "small strains, starting from the crystal as relaxed in rev-vdW-DF2", "program": "VASP 6.6.1", "run_in": "rev-vdW-DF2", "as_run": ["VASP strained the relaxed crystal, in rev-vdW-DF2."], "in_general": "The cell is strained slightly along each independent direction, its atoms are relaxed, and the elastic constants are read from the stresses, in the ground state's own method and magnetic order. The moduli are Hill's means for a dense polycrystal at 0 K. They say how a perfect crystal gives at first, and nothing of when it yields or breaks. Our DFT code, VASP or ABINIT gives the forces and stresses, and our own scripts fit the constants to them. Outside our DFT code they also relax the atoms, and they correct VASP's stress for its cutoff."}, "notes": ["VASP strained the relaxed crystal, in rev-vdW-DF2."], "structure": {"cell": {"a": 10.864, "b": 10.997, "c": 4.926}, "sites": [["Bi", "4c", 0.0135, 0.1854, 0], ["Bi", "4c", 0.1785, 0.5289, -0.0027], ["Zn", "4c", 0.241, 0.2574, 0.5105], ["B", "4c", 0.014, 0.6277, 0.4541], ["B", "4c", 0.116, 0.9783, 0.5004], ["O", "2a", 0, 0, 0.6256], ["O", "2b", 0, 0.5, 0.3601], ["O", "4c", 0.0195, 0.6396, 0.7504], ["O", "4c", 0.0877, 0.2983, 0.3299], ["O", "4c", 0.129, 0.6739, 0.3116], ["O", "4c", 0.1342, 0.0175, 0.2421], ["O", "4c", 0.1972, 0.9137, 0.6531], ["O", "4c", 0.1998, 0.1723, 0.8424]], "relaxed_in": "rev-vdW-DF2", "starting_structure": "a measured one from the Crystallography Open Database"}, "values": {"bulk_modulus_in_GPa": 101, "shear_modulus_in_GPa": 46, "Young's_modulus_in_GPa": 120}, "notes_on_the_results": {"notes": ["Elastic constants in GPa (atoms relaxed under strains of about 1%, x along a and y in the plane of a and b): C₁₁ = 169, C₁₂ = 67.2, C₁₃ = 68.5, C₂₂ = 131, C₂₃ = 86.8, C₃₃ = 170, C₄₄ = 55.7, C₅₅ = 54.3, C₆₆ = 45.2.", "A polycrystal, by Hill's mean: bulk modulus 101 GPa, shear modulus 46.3 GPa, Young's modulus 120 GPa, Poisson's ratio 0.30."]}, "run_times": {"this_calculation": ["The learned potential PET-OMat, finite-difference Hessian to precondition DFT's relaxation, 7 runs (48 atoms): 19 to 41 s each on 4 vCPUs (AMD EPYC), summing to 4.0 min.", "VASP, rev-vdW-DF2 relaxation in a fixed cell for the elastic constants, 7 runs (48 atoms, 32 k-points): from 15 min (2 steps) to 44 min (6 steps) on 32 vCPUs, summing to 3.5 h.", "Together these used 111 vCPU-hours."]}}